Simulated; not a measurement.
{"formula": "Ba2Pd4SnAs3", "space_group": "P-4m2", "property": "electric field gradients and quadrupole couplings", "method": {"name": "r²SCAN", "program": "dft", "known_error": "In our tests on 74 crystals, 83 quadrupole couplings of various elements lay typically 10% from the measured ones, and within 25% four times in five, though small ones can be far off."}, "notes": ["The gradients are for atoms at rest. Vzz is the tensor's principal value of largest size. A coupling is the size of eQVzz/h, for the isotope's tabulated quadrupole moment Q (Stone, IAEA, INDC(NDS)-0833, 2021). A site's number counts its element's sites in the structure's order.", "Spin–orbit coupling is left out, which can move the gradients at and beside Sn. In our tests it moved some heavy elements' by next to nothing, and Bi's in Bi₂Se₃ by over half."], "caution": "Some of these results are doubtful; see the notes after them.", "structure": {"cell": {"a": 4.55, "c": 10.559}, "sites": [["Ba", "2g", 0, 0.5, 0.2404], ["Pd", "1a", 0, 0, 0], ["Pd", "1b", 0.5, 0.5, 0], ["Pd", "2g", 0, 0.5, 0.6331], ["Sn", "1c", 0.5, 0.5, 0.5], ["As", "1d", 0, 0, 0.5], ["As", "2g", 0, 0.5, 0.8791]], "relaxed_in": "r²SCAN", "starting_structure": "a calculated one from the Alexandria database"}, "values": {"sites": {"Ba": {"Vzz_1e21_V_per_m2": -2.89, "asymmetry": 0.7, "isotope": "137Ba", "quadrupole_coupling_size_MHz": 16.5, "highest_NQR_line_MHz": 8.89}, "Pd1": {"Vzz_1e21_V_per_m2": null}, "Pd2": {"Vzz_1e21_V_per_m2": null}, "Pd3": {"Vzz_1e21_V_per_m2": null}, "Sn": {"Vzz_1e21_V_per_m2": -20.6, "asymmetry": 0.0}, "As1": {"Vzz_1e21_V_per_m2": -11.8, "asymmetry": 0.0, "Vzz_axis": "along c", "isotope": "75As", "quadrupole_coupling_size_MHz": 88.8, "highest_NQR_line_MHz": 44.4}, "As2": {"Vzz_1e21_V_per_m2": 3.51, "asymmetry": 0.98, "isotope": "75As", "quadrupole_coupling_size_MHz": 26.4, "highest_NQR_line_MHz": 15.2}}}, "ground_state": {"method": "r²SCAN", "program": "dft", "energy_above_hull_meV_per_atom": 56, "magnetic_order": "none"}, "notes_on_the_results": {"notes": ["In 10²¹ V/m², Vzz comes out as +3.81 (asymmetry 0.00) at Pd1, +2.81 (asymmetry 0.00) at Pd2 and +3.12 (asymmetry 0.59) at Pd3. That isn't given as a value, since it's what is left of large parts that cancel, on which our codes have disagreed.", "By Löwdin's projections, As1's p orbital along the axis of Vzz holds 1.30 electrons, and the two across it 1.11 each on average; As2's p orbital along the axis of Vzz holds 1.19 electrons, and the two across it 1.23 each on average. These counts move charge from anions to cations, so they compare only between sites with like neighbours, and to about 0.03 electron. In our tests an imbalance of under 0.2 electron followed the gradient poorly.", "At Ba and Sn, a coarser mesh of k-points may change the gradient by up to a quarter, or by 0.04 × 10²¹ V/m² where it is small.", "Where the asymmetry is near 1, Vzz's sign and axis say little."]}, "run_times": {"this_property": ["r²SCAN single point with electric field gradients (10 atoms, 1,800 k-points): 41 s on 16 vCPUs (AMD EPYC).", "r²SCAN single point with electric field gradients (10 atoms, 800 k-points): 50 s on 4 vCPUs (AMD EPYC).", "r²SCAN single point (10 atoms, 384 k-points): 44 s on 4 vCPUs (AMD EPYC).", "Together these used 17 vCPU-minutes."]}}